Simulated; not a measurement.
{"formula": "Ca3WO6", "space_group": "C2/m", "property": "Seebeck coefficient against doping and temperature", "of": {"carriers": "holes"}, "method": {"name": "Boltzmann equation at a constant relaxation time, on HSE06's bands with spin–orbit coupling, as our own script fitted them to its levels and r²SCAN's", "program": "The DFT code and BoltzTraP2 26.3.1", "known_error": "In our only tests with gaps over 1 eV in r²SCAN, on three oxides and TiCoSb, whose gaps reach 2.2 eV, it fell short of all 14 measured coefficients, typically by a third."}, "notes": ["BoltzTraP2 interpolated the bands from 347 k-points that symmetry leaves distinct, and misses further points near the edges by about 1 meV.", "Each mass is that of one parabolic band with as many holes and the same conductivity or Seebeck coefficient.", "The values without an axis are for grains of all orientations side by side. In so low a symmetry the axes are the conductivity's principal ones, which are found anew at each doping and temperature.", "While one sign of carrier conducts, the coefficient depends on how the relaxation time changes with energy, and not on its length. The second set of values has scattering in proportion to the density of states, which in doped crystals missed measurements by more, nearly always falling short, and sometimes had the wrong sign.", "Doping only moves the Fermi level in the static crystal's bands, which is crude at 10²¹ per cm³. Phonon drag and polarons are left out, and whether the crystal can be so doped or so heated isn't calculated.", "The remaining notes are on the crystal's structure and ground state.", "In a wide-gap oxide of Ti, V, Nb, Ta, Mo or W, the gap in r²SCAN is typically 0 to 15% below the measured edge of absorption, by our tests."], "caution": "Some of these results are doubtful; see the notes after them.", "structure": {"cell": {"a": 9.716, "b": 5.713, "c": 5.663, "beta": 123.69}, "sites": [["Ca", "2a", 0, 0, 0], ["Ca", "4i", 0.2467, 0, 0.7169], ["W", "2d", 0, 0.5, 0.5], ["O", "4i", 0.2813, 0, 0.1568], ["O", "8j", 0.0703, 0.2652, 0.3455]], "relaxed_in": "r²SCAN", "starting_structure": "a calculated one from the Alexandria database"}, "values": {"net_doping_per_cm3": [1e+18, 1e+19, 1e+20, 1e+21], "seebeck_coefficient_microvolt_per_K": {"300 K": [806, 608, 410, 212], "600 K": [857, 659, 460, 261], "900 K": [888, 689, 491, 292]}, "seebeck_coefficient_with_scattering_by_density_of_states_microvolt_per_K": {"300 K": [788, 590, 392, 197], "600 K": [851, 653, 454, 257], "900 K": [884, 686, 487, 289]}, "seebeck_coefficient_by_axis_microvolt_per_K": {"best conducting": {"300 K": [801, 602, 405, 215], "600 K": [860, 661, 463, 263], "900 K": [885, 687, 489, 290]}, "second": {"300 K": [811, 612, 413, 206], "600 K": [852, 654, 456, 257], "900 K": [888, 690, 491, 293]}, "third": {"300 K": [810, 612, 413, 216], "600 K": [858, 660, 462, 262], "900 K": [890, 692, 494, 295]}}, "conductivity_over_relaxation_time_1e18_per_ohm_m_s": {"300 K": [0.0042, 0.042, 0.42, 4.1], "600 K": [0.0035, 0.035, 0.35, 3.4], "900 K": [0.0029, 0.029, 0.29, 2.9]}, "conductivity_over_relaxation_time_by_axis_1e18_per_ohm_m_s": {"best conducting": {"300 K": [0.005, 0.05, 0.5, 4.9], "600 K": [0.0042, 0.042, 0.42, 4.1], "900 K": [0.0035, 0.035, 0.35, 3.5]}, "second": {"300 K": [0.0043, 0.043, 0.43, 4.1], "600 K": [0.0034, 0.034, 0.34, 3.3], "900 K": [0.0028, 0.028, 0.28, 2.8]}, "third": {"300 K": [0.0035, 0.035, 0.34, 3.4], "600 K": [0.0029, 0.029, 0.29, 2.8], "900 K": [0.0025, 0.025, 0.25, 2.4]}}, "fermi_level_below_the_valence_band_top_eV": {"300 K": [-0.19, -0.13, -0.07, 0.0], "600 K": [-0.42, -0.3, -0.18, -0.06], "900 K": [-0.67, -0.49, -0.31, -0.13]}, "conductivity_mass_in_electron_masses": {"300 K": [6.7, 6.7, 6.7, 6.8], "600 K": [8.1, 8.1, 8.1, 8.3], "900 K": [9.6, 9.6, 9.6, 9.8]}, "seebeck_mass_in_electron_masses": {"300 K": [11, 11, 11, 11], "600 K": [8.3, 8.3, 8.3, 8.0], "900 K": [7.0, 7.1, 7.0, 6.9]}, "highest_power_factor_over_relaxation_time_1e10_W_per_m_K2_s": {"300 K": 19, "600 K": 23, "900 K": 25}, "doping_at_that_power_factor_per_cm3": {"300 K": 1e+21, "600 K": 1e+21, "900 K": 1e+21}, "seebeck_coefficient_at_that_power_factor_microvolt_per_K": {"300 K": 212, "600 K": 261, "900 K": 292}, "gap_of_these_bands_eV": 4.58}, "ground_state": {"method": "r²SCAN", "program": "dft", "energy_above_hull_meV_per_atom": 44, "magnetic_order": "none"}, "notes_on_the_results": {"notes": ["The holes are so heavy that they may hop rather than move in bands, which the calculation assumes.", "The bands are r²SCAN's, corrected by a fit to HSE06's own levels at 57 k-points. Near the edges the fit misses a point that is left out of it by about 5 meV, on average.", "The bands have a gap of 4.58 eV, against a gap of 3.52 eV in r²SCAN with spin–orbit coupling.", "Within 0.3 eV of their top, the valence bands have maxima at the zone-boundary point k = (1, 0, 0) (one valley), at Γ (one valley, 0.09 eV lower), at the zone-boundary point k = (1, 0, −0.5) (one valley, 0.16 eV lower) and at Γ (one valley, 0.25 eV lower). Here k is in the reciprocal axes of the conventional cell. Valleys with a barrier of under 15 meV between them count as one.", "The highest power factor is sought among the dopings of 10¹⁷ to 10²¹ per cm³ that give the coefficient the carriers' own sign, and leave the Fermi level within 0.5 eV of the gap. At 300, 600 and 900 K it is still rising at one of those limits.", "The remaining notes are on the crystal's structure and ground state.", "The crystal lies 44 meV per atom above another structure of this formula, one from the Materials Project in space group R-3.", "Another structure of this formula, a measured one (COD 1563081) in space group P2_1/c, lies 35 meV per atom below the crystal."]}, "run_times": {"this_property": ["r²SCAN+SOC single point with band energies, 7 runs (10 atoms, 4×4×4 k-mesh): from 10 s (bands at 25 k-points) to 37 s (bands at 128 k-points) on 16 vCPUs (Intel Xeon), summing to 2.6 min.", "Gaussian-process model of a hybrid's correction to the bands, 3 runs: 2 to 3 s each on 4 vCPUs (Intel Xeon), summing to 8 s.", "HSE06+SOC single point with band energies, 2 runs (10 atoms, 36 k-points, light settings): 59 s (bands at 19 k-points) and 67 s (bands at 24 k-points) on 16 vCPUs (Intel Xeon).", "BoltzTraP2, band interpolation and Boltzmann transport (10 atoms, 11 bands, 347 irreducible k-points): 8 s on 4 vCPUs (Intel Xeon).", "BoltzTraP2, band interpolation and search for valleys (10 atoms, 11 bands, 347 irreducible k-points): 4 s on 4 vCPUs (Intel Xeon).", "Together these used 77 vCPU-minutes."]}}